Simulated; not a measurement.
{"formula": "CrMnRhSi", "space_group": "F-43m", "property": "Bader charges", "method": {"name": "r²SCAN, with Bader's analysis of the density", "program": "our DFT code", "known_error": "In our tests on over 100 crystals, our DFT code's and VASP's mean charges of an element differed by 0.01 e in the median, and by about 0.3 e at most, in perchlorates, where our DFT code's match a calculation with all the electrons."}, "notes": ["A Bader charge is not an oxidation state: in a salt it's usually smaller, and in an alloy it also counts how the atoms share the space.", "Our own script averages the atoms' charges, and gives any maximum of the density on a bond between two like atoms of a non-metal or metalloid to those atoms.", "Electrons between the atoms, as in an electride, count as an atom's unless the density has a maximum there.", "The remaining notes are on the crystal's structure and ground state.", "r²SCAN puts the magnetic metals Cr, Fe and Co too low in energy beside many of their compounds, so one that has been made can seem unstable, most of all where that element is among its competing phases.", "r²SCAN can give a metal moments that are too large, or that the real one lacks, and can choose the wrong order."], "values": {"mean_charges_e": {"Cr": 0.54, "Mn": 0.61, "Rh": -1.08, "Si": -0.07}, "mean_basin_volumes_Å3": {"Cr": 10.8, "Mn": 10.2, "Rh": 16.8, "Si": 13.2}}, "structure": {"cell": {"a": 5.887}, "sites": [["Cr", "4a", 0, 0, 0], ["Mn", "4c", 0.25, 0.25, 0.25], ["Rh", "4b", 0.5, 0.5, 0.5], ["Si", "4d", 0.75, 0.75, 0.75]], "relaxed_in": "r²SCAN", "starting_structure": "a calculated one from the Open Quantum Materials Database"}, "ground_state": {"method": "r²SCAN", "program": "our DFT code", "energy_above_hull_meV_per_atom": 62, "magnetic_order": "ferrimagnetic"}, "run_times": {"this_property": ["Our DFT code, r²SCAN single point with Bader charges (4 atoms, 16×16×16 k-mesh, spin-polarised): 39 s on 4 vCPUs (AMD EPYC)."]}}